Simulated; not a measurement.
{"formula": "LaPdPtGe2", "space_group": "P4/nmm", "property": "electric field gradients and quadrupole couplings", "method": {"name": "r²SCAN", "program": "our DFT code", "known_error": "These runs use's own PAW data, which differ from the ground state's."}, "notes": ["The gradients are for atoms at rest. Vzz is the tensor's principal value of largest size. A coupling is the size of eQVzz/h, for the isotope's tabulated quadrupole moment Q (Stone, IAEA, INDC(NDS)-0833, 2021). A site's number counts its element's sites in the structure's order.", "Spin–orbit coupling is left out, which can move the gradients at and beside Pt. In our tests it moved some heavy elements' by next to nothing, and Bi's in Bi₂Se₃ by over half.", "We haven't compared a gradient at Pt with measurement, so the known error doesn't cover it."], "caution": "Some of these results are doubtful; see the notes after them.", "values": {"sites": {"La": {"Vzz_1e21_V_per_m2": 3.83, "asymmetry": 0.0, "isotope": "139La", "quadrupole_coupling_size_MHz": 19.1, "highest_NQR_line_MHz": 4.09}, "Pd": {"Vzz_1e21_V_per_m2": 2.65, "asymmetry": 0.0, "isotope": "105Pd", "quadrupole_coupling_size_MHz": 42.3, "highest_NQR_line_MHz": 12.7}, "Pt": {"Vzz_1e21_V_per_m2": 0.48, "asymmetry": 0.0, "Vzz_axis": "along c (towards a neighbouring Ge)"}, "Ge1": {"Vzz_1e21_V_per_m2": -7.41, "asymmetry": 0.0, "isotope": "73Ge", "quadrupole_coupling_size_MHz": 35.1, "highest_NQR_line_MHz": 5.85}, "Ge2": {"Vzz_1e21_V_per_m2": 0.43, "asymmetry": 0.0, "isotope": "73Ge", "quadrupole_coupling_size_MHz": 2.02, "highest_NQR_line_MHz": 0.336}}}, "structure": {"origin_choice": 2, "cell": {"a": 4.416, "c": 9.986}, "sites": [["La", "2c", 0.25, 0.25, 0.2543], ["Pd", "2a", 0.75, 0.25, 0], ["Pt", "2c", 0.25, 0.25, 0.6218], ["Ge", "2b", 0.75, 0.25, 0.5], ["Ge", "2c", 0.25, 0.25, 0.8725]], "relaxed_in": "r²SCAN", "starting_structure": "a calculated one from the Open Quantum Materials Database"}, "ground_state": {"method": "r²SCAN", "program": "our DFT code", "energy_above_hull_meV_per_atom": 0, "magnetic_order": "none"}, "notes_on_the_results": {"notes": ["At Pt, a coarser mesh of k-points changes the gradient by 24%.", "By Löwdin's projections in our DFT code, Pt's d orbitals hold 8.91 electrons, and dxy + dx²−y² − (dxz + dyz)/2 − dz² is −0.07, with z along the axis of Vzz. These counts move charge from anions to cations, so they compare only between sites with like neighbours, and to about 0.03 electron. A positive imbalance makes Vzz more positive, but uneven p orbitals, which aren't counted, often outweigh it.", "The gradient at Pd and Pt is what is left of large parts that cancel. In our repeats of gradients over 0.3 × 10²¹ V/m² that passed our other checks, our DFT code's and VASP's sizes differed by over a quarter at 3 of 36 sites of Pd.", "At La, Pd, Ge1 and Ge2, a coarser mesh of k-points may change the gradient by up to a quarter, or by 0.04 × 10²¹ V/m² where it is small.", "The remaining notes are on the crystal's structure and ground state.", "The crystal's relaxation began in space group P2_1/m with 10 atoms in the primitive cell, and ended within 0.03 Å of the higher symmetry of space group P4/nmm."]}, "run_times": {"this_property": ["Our DFT code, r²SCAN single point with electric field gradients (10 atoms, 2,028 k-points): 41 s on 16 vCPUs (Intel Xeon).", "Our DFT code, r²SCAN single point with electric field gradients on a coarser k-mesh as a check (10 atoms, 968 k-points): 77 s on 4 vCPUs (Intel Xeon).", "Our DFT code, r²SCAN single point (10 atoms, 486 k-points): 25 s on 16 vCPUs (AMD EPYC).", "Together these used 23 vCPU-minutes."]}}